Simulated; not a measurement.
{"formula": "AgIn5S8", "space_group": "F-43m", "property": "point defect", "of": {"defect": "N on S's site", "site": ["S", "16e", 0.3839, 0.3839, 0.3839]}, "method": {"name": "r²SCAN supercell at one k-point, searched from several starting structures in PBEsol, corrected for its size, and set against HSE06's band edges", "program": "VASP 6.6.1, with our DFT code for the band edges and the permittivity, and pydefect 0.10.1 for the correction", "known_error": "Twenty-four acceptors' levels were 0.26 eV from measured ones on average, and mostly too deep; formation energies were 0.5 eV off for Schottky and Frenkel pairs, nearly all in halides, and a like calculation of neutral oxygen vacancies was 0.8 eV off."}, "notes": ["N₂ is taken as no richer than at 1000 K and 1 bar, and all else is at 0 K.", "The remaining notes are on the crystal's structure and ground state.", "r²SCAN puts Cu's and Ag's filled d levels too high, so such a compound's gap is typically 0.6 to 1.1 eV too narrow, and can close."], "caution": "Some of these results are doubtful; see the notes after them.", "structure": {"cell": {"a": 10.882}, "sites": [["Ag", "4a", 0, 0, 0], ["In", "4c", 0.25, 0.25, 0.25], ["In", "16e", 0.6309, 0.6309, 0.6309], ["S", "16e", 0.3839, 0.3839, 0.3839], ["S", "16e", 0.8676, 0.8676, 0.8676]], "relaxed_in": "r²SCAN", "starting_structure": "a calculated one from the Materials Project"}, "values": {"host_band_gap_eV": 0.95, "stable_charges": null, "transition_levels": [{"charges": "+3/+2", "above_valence_band_eV": 0.08, "below_conduction_band_eV": 0.87}, {"charges": "+2/+1", "above_valence_band_eV": null, "below_conduction_band_eV": null}, {"charges": "+1/-1", "above_valence_band_eV": null, "below_conduction_band_eV": null}], "formation_energy_with_fermi_level_at_valence_band_top_eV": {"+3": 2.46, "+2": 2.54, "+1": null, "0": 3.47, "-1": 3.65}, "formation_energy_with_fermi_level_in_mid_gap_eV": null, "growth_for_these_energies": {"favours_the_defect": "most", "chemical_potentials_from_elements_at_0_K_eV": {"N": -1.03, "S": -1.04}, "in_equilibrium_with": ["elemental Ag", "N₂ gas at 1000 K and 1 bar", "solid InS from the Materials Project"]}, "unpaired_electrons": {"+3": 2, "+2": 1, "+1": 0, "-1": 0}}, "ground_state": {"method": "r²SCAN", "program": "our DFT code", "energy_above_hull_meV_per_atom": 0, "magnetic_order": "none"}, "notes_on_the_results": {"notes": ["Charges from +3 to −1 were calculated, in a supercell of 56 atoms whose images lie 10.9 Å apart. There, at one mean-value k-point, away from Γ, VASP relaxed 18 defect structures with PBEsol, and then, with r²SCAN, the best at each charge that the defect held. A relaxation stops, often at its first step in the second functional, once it is predicted to gain under 4 meV more in the first or 8 meV in the second, and that gain is counted. One that runs out of steps may have up to 50 meV left. The size correction (after Kumagai and Oba) uses a static permittivity of 12.8, from our DFT code's perturbation theory with r²SCAN. That functional gives this crystal a direct gap of only 0.51 eV, so the permittivity is a rough one, from a coarse k-mesh that avoids the points of high symmetry. Of two sites it is on the one that is lowest at a charge of −1, by 0.42 eV in PBEsol. Its other charges were started only there, and on another site its levels may differ.", "Aligned by the mean electrostatic potential, HSE06's valence-band top lies 0.45 eV below r²SCAN's, and its conduction-band bottom 0.07 eV above r²SCAN's, whose gap is 0.43 eV with the supercell's settings. Unless it is said below, a deep level stays put while those edges move, so its depth changes by that edge's shift.", "At a charge of −1, it has 4 In at 2.19 to 2.30 Å, where S had 4 In at 2.52 to 2.70 Å. At a charge of +2, with one unpaired electron and 62% of the atoms' spin on one N, it has 1 S at 1.66 Å and 2 In at 2.20 to 2.24 Å, where S had 4 In at 2.52 to 2.70 Å (of which 2 In are now 4.10 to 6.41 Å away), and lies 2.4 Å off the site, and one In atom has moved 1.9 Å away from the defect's site. At a charge of +3, with two unpaired electrons and 74% of the atoms' spin on one N and one S, it has 1 S at 1.59 Å and 2 In at 2.32 Å, where S had 4 In at 2.52 to 2.70 Å (of which 2 In are now 4.25 to 6.52 Å away), and lies 2.6 Å off the site, and one In atom has moved 1.8 Å away from the defect's site.", "The following capture's numbers are only for information, and aren't settled, since its level may in truth be shallow. At a charge of 0 the defect can capture an electron from the conduction-band bottom, which frees 0.77 eV. The atoms then move, by 1.3 amu^½ Å in mass-weighted distance, and give 0.14 eV to phonons, so the emission peaks at 0.63 eV. Of that relaxation, 0.10 eV is the correction for the cell's size, mostly for the ions' polarisation beyond it. The motion and its forces are only those within the cell. They relax too little within the cell for the phonons' energy to be told from noise, but by a classical estimate the band is 0.20 eV wide at half its height at 300 K. As it came, that energy is 26 meV, for a Huang–Rhys factor of 5.4, which is only for information. The two states' parabolas cross 0.70 eV up, which is the classical barrier to capture without light. Any error in HSE06's gap passes into these energies. This capture is at the level (0/−1), 0.18 eV above the valence-band top and 0.77 eV below the conduction-band bottom. That isn't among the levels above, since the state at a charge of 0 misses being stable by 0.19 eV where it comes nearest. In that state, with one unpaired electron and 71% of the atoms' spin on five S and three Ag, it has 4 In at 2.18 to 2.29 Å, where S had 4 In at 2.52 to 2.70 Å.", "That near the valence-band top, and at so high a charge, (+3/+2) may not lie in the gap at all, given the error of the correction for the cell's size.", "The closed shell at a charge of +1 came out unstable beside a stable open one, from whose structure it wasn't started. So a lower form or spin of it may have been missed, and its energy and levels aren't settled. That charge may be the lowest in mid-gap, so the energy there isn't settled.", "These numbers aren't settled, and are only for information. The charges that came out stable are +3, +2 and −1. With the Fermi level at the valence-band top, the formation energy came out at 3.04 eV at a charge of +1. Counted from the valence-band top, the runs put the level (+2/−1) at 0.37 eV. In mid-gap the formation energy came out at 3.17 eV.", "The level (+3/+2) lies inside r²SCAN's own valence band, and would leave the gap if it moved with that edge to HSE06's. Its structure at a charge of +1 isn't described here, and may differ by bonds that are broken or made. Each charge's spin was chosen at a k-point that splits degenerate levels, and in PBEsol unless another came close there, so a higher one may be the true one. At a charge of +2 and +3 it has moved so far that it is really an interstitial beside a vacancy. Only the nearest neighbours are listed, so longer bonds may be left out.", "The remaining notes are on the crystal's structure and ground state.", "Learned potentials relaxed some other structures of this formula and put them higher, and DFT didn't calculate them, so one may still be lower."]}, "run_times": {"this_property": ["Our DFT code, r²SCAN single point (14 atoms, 3×3×3 k-mesh): 5 s on 4 vCPUs (AMD EPYC 9R45).", "Our DFT code, HSE06 single point with band energies (14 atoms, 4×4×4 k-mesh, bands at 1 k-point): 77 s on 16 vCPUs (Intel Xeon).", "Our DFT code, HSE06 single point (14 atoms, 4×4×4 k-mesh): 43 s on 16 vCPUs (Intel Xeon).", "Our DFT code, r²SCAN single point with band energies (14 atoms, 4×4×4 k-mesh, bands at 4 k-points): 20 s on 4 vCPUs (Intel Xeon).", "Our DFT code, r²SCAN DFPT permittivity and Born charges with their ground state (14 atoms, 3×3×3 k-mesh): 5.4 min on 4 vCPUs (Intel Xeon).", "Our DFT code, r²SCAN DFPT Γ-point phonons with their ground state (14 atoms, 3×3×3 k-mesh): 10 min on 16 vCPUs (Intel Xeon).", "pydefect, finite-size charge corrections, 21 runs: 2 to 3 s each on 4 vCPUs (Intel Xeon), summing to 43 s.", "Its runs, timed or not, include those on the perfect crystal, and any on an element, but not those behind its hull of competing phases."]}}